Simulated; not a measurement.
{"formula": "TlPuO2(CO3)", "space_group": "P6_3/mmc", "property": "magnetic ground state among collinear orders", "method": {"name": "r²SCAN+U (U = 1 eV on Pu)", "program": "dft", "known_error": "Our tests don't give its error for the magnetic order of a compound of Np or Pu, and it can choose the wrong order, or give one to a crystal that really has none."}, "notes": ["The moments are spins alone, and a site's is that within a sphere whose radius is about 0.4 of its atom's shortest bond.", "A label such as O1 counts that element's sites, in the structure's order.", "The values with spin–orbit coupling rest on a further run, with no atom moved and the spins started along c. All the others leave it out. A small change in an actinide's spin doesn't show that the coupling matters little.", "The moments on plutonium are the spins alone, without the orbital moment, which opposes the spin and is usually as large or larger. The real moments on plutonium, and their order, may be quite different, or they may vanish.", "With spin–orbit coupling a gap in r²SCAN+U is usually too narrow, so it needn't be nearer the real one than the gap without.", "The nearest spins form triangles, whose three spins can't all be opposed. So a non-collinear order, which this search leaves out, may be lower."], "caution": "Some of these results are doubtful; see the notes after them.", "structure": {"cell": {"a": 5.109, "c": 10.629}, "sites": [["Tl", "2a", 0, 0, 0], ["Pu", "2c", "1/3", "2/3", 0.25], ["C", "2d", "1/3", "2/3", 0.75], ["O", "4f", "1/3", "2/3", 0.0804], ["O", "6h", 0.8118, 0.6236, 0.25]], "relaxed_in": "r²SCAN+U (U = 1 eV on Pu)", "starting_structure": "a calculated one, made by putting other elements into a structure from the Materials Project or the Crystallography Open Database and relaxing it with the learned potential PET-OMat"}, "values": {"magnetic_order": "antiferromagnetic", "kind_of_order_is_decided_in_this_method": true, "net_moment_μB_per_formula_unit": 0.0, "site_moments_μB": {"Pu": [2.45, -2.45], "O1": [0.14, -0.14]}, "with_spin_orbit": {"sizes_of_spin_moments_μB": {"Pu": 2.35}}, "without_it_on_the_same_k_points": {"sizes_of_spin_moments_μB": {"Pu": 2.45}}, "list_of_orders": [{"order": "the ground state's order (spins opposed in 2/3 of the Pu–Pu pairs at 5.11 Å and 1/3 at 6.08 Å)", "energy_meV_per_magnetic_atom": -0.8}, {"order": "spins opposed in 2/3 of the Pu–Pu pairs at 5.11 Å and half at 6.08 Å", "energy_meV_per_magnetic_atom": -0.7}, {"order": "spins opposed in 2/3 of the Pu–Pu pairs at 5.11 Å and 2/3 at 6.08 Å", "energy_meV_per_magnetic_atom": -0.7}, {"order": "spins opposed in none of the Pu–Pu pairs at 5.11 Å and all at 6.08 Å", "energy_meV_per_magnetic_atom": -0.3}, {"order": "parallel spins", "energy_meV_per_magnetic_atom": 0}]}, "ground_state": {"method": "r²SCAN+U", "program": "dft", "energy_above_hull_meV_per_atom": 0}, "notes_on_the_results": {"notes": ["By their coarse meshes of k-points, the list's energies can be several meV off.", "The lowest orders that were compared lie within 1 meV per magnetic atom of each other, so in this method the crystal would order only below about 10 K, if at all, unless other pairs of spins couple more strongly.", "Spins are opposed in 2/3 of the Pu–Pu pairs at 5.11 Å and in 1/3 at 6.08 Å. The spins form (100) layers 1.5 to 2.9 Å apart, two up and two down.", "This is the lowest state found from seven collinear starts. The list's distances and energies, per Pu, are from rougher runs with fewer k-points, on the structure relaxed from parallel spins. With the full k-points, and relaxed only where that promised a gain, this state lies 0.8 meV per Pu below parallel spins. Relaxing this order promised next to no gain, so its structure is the one to which the parallel start relaxed. The list leaves out further states, from −0.2 up.", "The electrons with a U may settle in several states, and this is the lowest that a search found in this cell."]}}